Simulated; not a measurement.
{"formula": "AgSbS", "space_group": "Pnma", "property": "Bader charges", "method": {"name": "r²SCAN+rVV10, with Bader's analysis of the density", "program": "our DFT code", "known_error": "In our tests on over 100 crystals, our DFT code's and VASP's mean charges of an element differed by 0.01 e in the median, and by about 0.3 e at most, in perchlorates, where our DFT code's match a calculation with all the electrons."}, "notes": ["A Bader charge is not an oxidation state: in a salt it's usually smaller, and in an alloy it also counts how the atoms share the space.", "Our own script averages the atoms' charges, and gives any maximum of the density on a bond between two like atoms of a non-metal or metalloid to those atoms.", "The values leave out spin–orbit coupling.", "The remaining notes are on the crystal's structure and ground state.", "The ground state's two gaps alone don't show whether spin–orbit coupling has inverted the bands.", "r²SCAN+rVV10 puts Cu's and Ag's filled d levels too high, so such a compound's gap is typically 0.6 to 1.1 eV too narrow, and can close."], "values": {"mean_charges_e": {"Ag": 0.33, "Sb": 0.45, "S": -0.78}, "mean_basin_volumes_Å3": {"Ag": 23.2, "Sb": 30.4, "S": 26.1}}, "structure": {"cell": {"a": 12.358, "b": 4.201, "c": 6.147}, "sites": [["Ag", "4c", 0.1783, 0.25, 0.0322], ["Sb", "4c", 0.0155, 0.25, 0.3434], ["S", "4c", 0.3328, 0.25, 0.3035]], "relaxed_in": "r²SCAN+rVV10", "starting_structure": "a calculated one from the Alexandria database"}, "ground_state": {"method": "r²SCAN+rVV10", "program": "our DFT code", "energy_above_hull_meV_per_atom": 72, "magnetic_order": "none"}, "run_times": {"this_property": ["Our DFT code, r²SCAN+rVV10 single point with Bader charges (12 atoms, 150 k-points): 25 s on 4 vCPUs (AMD EPYC)."]}}